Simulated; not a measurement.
{"formula": "Ba2AlOsO6", "space_group": "Fm-3m", "property": "band gap", "method": {"name": "HSE06, without phonons or spin–orbit coupling", "program": "dft", "known_error": "In our one test on a magnet of a 4d or 5d metal HSE06's gap was about 2 eV wider than the measured one, and in 44 magnetic insulators of 3d metals it missed by 0.7 eV on average."}, "notes": ["Whether the gap is direct is judged in the zone of the magnetic cell, which is twice as large as the crystal's primitive cell and folds its bands.", "Spin–orbit coupling, which is left out, may change this gap.", "The remaining notes are on the crystal's structure and ground state.", "The magnetic orders were compared without spin–orbit coupling, which is strong on Os, and can change which is lowest.", "r²SCAN can choose the wrong magnetic order, or give one to a crystal that really has none."], "structure": {"cell": {"a": 7.909}, "sites": [["Ba", "8c", 0.25, 0.25, 0.25], ["Al", "4a", 0, 0, 0], ["Os", "4b", 0.5, 0.5, 0.5], ["O", "24e", 0.2481, 0, 0]], "relaxed_in": "r²SCAN", "starting_structure": "a calculated one from the Open Quantum Materials Database"}, "values": {"band_gap_eV": 1.88, "gap_type": "indirect", "least_direct_gap_eV": 2.15, "band_gap_with_spin_orbit_eV": null}, "ground_state": {"method": "r²SCAN", "program": "dft", "energy_above_hull_meV_per_atom": 21, "band_gap_eV": 0.68, "band_gap_with_spin_orbit_eV": 0.72, "magnetic_order": "antiferromagnetic"}, "notes_on_the_results": {"notes": ["HSE06 with spin–orbit coupling isn't set up here for magnets. The change that the coupling makes in r²SCAN would leave a gap of 1.92 eV, but what it does to this partly filled shell there needn't hold in HSE06."]}, "run_times": {"this_property": ["HSE06 single point with band energies (20 atoms, 32 k-points, bands at 2 k-points, spin-polarised): 27 s on 16 vCPUs (Intel Xeon)."]}}